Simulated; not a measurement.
{"formula": "CuZn2InS4", "space_group": "I-42m", "property": "point defect", "of": {"defect": "Zn vacancy"}, "method": {"name": "r²SCAN supercell at one k-point, searched from several starting structures in PBEsol, corrected for its size, and set against HSE06's band edges", "program": "VASP 6.6.1, with our DFT code for the band edges and the permittivity, and pydefect 0.10.1 for the correction"}, "notes": ["Charges from +2 to −2 were calculated, in a supercell of 48 atoms whose images lie 10.2 Å apart. There, at one mean-value k-point, away from Γ, VASP relaxed 26 defect structures with PBEsol, and then, with r²SCAN, the best at each charge that the defect held. A relaxation stops, often at its first step in the second functional, once it is predicted to gain under 4 meV more in the first or 8 meV in the second, and that gain is counted. One that runs out of steps may have up to 50 meV left. The size correction (after Kumagai and Oba) uses a static permittivity of 9.5 to 9.8 by axis.", "At a charge of 0 or above, the vacancy's holes can bond the anions around it in many ways. So further starting structures brought those anions together, or moved one towards the empty site. The most promising new structures, if any, were also relaxed in r²SCAN, and count where it finds them clearly lower. A still lower one isn't ruled out.", "The remaining notes are on the crystal's structure and ground state.", "r²SCAN puts Cu's and Ag's filled d levels too high, so such a compound's gap is typically 0.6 to 1.1 eV too narrow, and can close."], "caution": "Some of these results are doubtful; see the notes after them.", "values": {"host_band_gap_eV": 2.04, "stable_charges": [0, -1, -2], "further_charges_may_be_stable": true, "transition_levels": [{"charges": "0/-1", "above_valence_band_eV": null, "below_conduction_band_eV": null}, {"charges": "-1/-2", "above_valence_band_eV": null, "below_conduction_band_eV": null}], "formation_energy_with_fermi_level_at_valence_band_top_eV": {"0": null, "-1": null, "-2": 3.07}, "formation_energy_with_fermi_level_in_mid_gap_eV": null, "growth_for_these_energies": {"favours_the_defect": "most", "chemical_potentials_from_elements_at_0_K_eV": {"Zn": -1.91}, "in_equilibrium_with": ["solid ZnS from the Materials Project", "solid CuInS₂ from the Materials Project", "solid Cu₂InS₃ from Alexandria", "solid CuIn₅S₈ from the Materials Project"]}, "opposite_growth": {"chemical_potentials_from_elements_at_0_K_eV": {"Zn": -0.81}, "in_equilibrium_with": ["elemental Cu", "solid ZnS from the Materials Project", "solid CuInS₂ from the Materials Project", "solid InS from the Materials Project"], "adds_to_formation_energy_eV": 1.11}, "unpaired_electrons": {"-1": 1, "-2": 0}}, "structure": {"cell": {"a": 5.454, "c": 10.958}, "sites": [["Cu", "2a", 0, 0, 0], ["Zn", "4d", 0, 0.5, 0.25], ["In", "2b", 0, 0, 0.5], ["S", "8i", 0.2362, 0.2362, 0.1286]], "relaxed_in": "r²SCAN", "starting_structure": "a calculated one from the Materials Project"}, "ground_state": {"method": "r²SCAN", "program": "our DFT code", "energy_above_hull_meV_per_atom": 5, "magnetic_order": "none"}, "notes_on_the_results": {"notes": ["Aligned by the mean electrostatic potential, HSE06's valence-band top lies 0.67 eV below r²SCAN's, and its conduction-band bottom 0.16 eV above r²SCAN's, whose gap is 1.21 eV with the supercell's settings. Unless it is said below, a deep level stays put while those edges move, so its depth changes by that edge's shift.", "The level (0/−1) isn't given: a further hole may well be held like the one before it, but this method can't show how deeply. It isn't known whether the defect can turn positive. It isn't clear whether one of its orbitals shifts with a band edge from r²SCAN to HSE06, which leaves its level (−1/−2) unsettled.", "At a charge of −2, its 4 nearest S (at first 2.34 Å away) move about 0.05 Å inwards. At a charge of −1, with one unpaired electron and 52% of the atoms' spin on four Cu, its 4 nearest S (at first 2.34 Å away) move about 0.05 Å inwards.", "At a charge of 0 it or the atoms near it can rearrange, but the best such structure that was found misses being stable by 0.58 eV where it comes nearest: its 4 nearest S (at first 2.34 Å away) move by up to 0.6 Å inwards, and two S have formed a bond of 2.15 Å.", "These energies put the crystal 5 meV per atom above its competing phases of other formulas, which is within the functional's error, so it is taken as level with them, which narrows the chemical potentials' range or fixes them.", "At a charge of −2 the defect can capture a hole from the valence-band top, which frees 1.15 eV. Its luminescence isn't settled, since its level (−1/−2) turns on whether one of its orbitals moves with a band edge, which is in doubt, so these numbers are only for information. The atoms then move, by 0.6 amu^½ Å in mass-weighted distance, and give 0.09 eV to phonons, so the emission peaks at 1.06 eV. Of that relaxation, 0.07 eV is the correction for the cell's size, mostly for the ions' polarisation beyond it. The motion and its forces are only those within the cell. They relax too little within the cell for the phonons' energy to be told from noise, but by a classical estimate the band is 0.16 eV wide at half its height at 300 K. As it came, that energy is 34 meV, for a Huang–Rhys factor of 2.8, which is only for information. The two states' parabolas cross 3.0 eV up, which is the classical barrier to capture without light. Any error in HSE06's gap passes into these energies.", "These further numbers aren't settled. By r²SCAN's own states, at +2, +1, 0, −1 and −2, (0/−1) lies 0.45 eV inside the valence band.", "With the Fermi level at the conduction-band bottom, Cu on Zn's site and a distant vacancy of Cu together cost 0.7 eV less, so there this vacancy may turn into such a pair.", "These numbers aren't settled, and are only for information. With the Fermi level at the valence-band top, the formation energy came out at 1.79 eV or less at a charge of 0 and 1.92 eV at −1. A bound isn't a run's energy, but that of the next charge with a weakly bound carrier added. Counted from the valence-band top, the runs put the level (−1/−2) at 1.15 eV. In mid-gap the formation energy came out at 0.90 eV.", "With the Fermi level at the valence-band top, the formation energy is 2.65 eV at a charge of +2 and 2.61 eV at +1. By these runs those charges are never stable, and in a larger cell the defect may not keep them.", "With the Fermi level less than 0.51 eV below the conduction-band bottom its energy is below zero, so it would form until it had pushed the Fermi level back."], "on_the_method": {"known_error": "This sort of defect wasn't checked systematically, but donors' levels deeper than 0.1 eV were 0.4 eV from measured ones on average, and anion vacancies' 0.6 eV; formation energies were 0.5 eV off for Schottky and Frenkel pairs, nearly all in halides, and a like calculation of neutral oxygen vacancies was 0.8 eV off."}}, "run_times": {"this_property": ["Our DFT code, r²SCAN single point (8 atoms, 75 k-points): 5 s on 4 vCPUs (Intel Xeon 6975P-C).", "Our DFT code, HSE06 single point (8 atoms, 5×5×5 k-mesh): 33 s on 16 vCPUs (AMD EPYC).", "Our DFT code, r²SCAN single point with band energies (8 atoms, 147 k-points, bands at 4 k-points): 5 s on 4 vCPUs (Intel Xeon 6975P-C).", "Our DFT code, r²SCAN DFPT Γ-point phonons, permittivity and Born charges with their ground state (8 atoms, 147 k-points, further k-points of its own for the field's response): 79 s on 4 vCPUs (Intel Xeon 6975P-C).", "pydefect, finite-size charge corrections, 26 runs: 1 to 3 s each on 4 vCPUs, summing to 54 s.", "Its runs, timed or not, include those on the perfect crystal, and any on an element, but not those behind its hull of competing phases."]}}